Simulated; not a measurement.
{"formula": "Li2TlF5", "space_group": "Cmcm", "property": "relaxed structure and formation energy", "method": {"name": "r²SCAN", "program": "our DFT code", "known_error": "On oxides and halides in our tests, it missed measured formation enthalpies by 0.07 eV per atom and volumes by 1% on average. Its competing phases and elements may have used any of our builds. Put on one zero, their energies agreed within 0.13 meV per atom in nine of ten, but about one magnetic run in fifty ended in another state."}, "notes": ["A learned potential took the relaxation's first steps, and DFT finished it. No distortion of lower symmetry was looked for, except any that an order of spins or orbitals brings, so the crystal may be unstable against one.", "The values with spin–orbit coupling rest on a further run, with no atom moved. All the others leave it out. In our tests on six compounds, our DFT code and VASP differed by 0.01 eV per atom on average in the coupling's effect on the formation energy.", "The hull is built from a list of measured and predicted phases of these elements, in the same method. Most of those were relaxed by a learned potential and then loosely by DFT, which in a few left the potential's cell as it was.", "Without spin–orbit coupling, which lowers free atoms of Tl, Pb, Bi and Po, the cohesive energy is too high.", "A label such as F1 counts that element's sites, in the structure's order.", "The formation energy is relative to bcc Li, hcp Tl and F₂ molecules.", "Our list of phases has no other structure of this formula, so none was compared.", "The gap of a halide in r²SCAN is typically 25 to 35% too narrow, by our tests."], "values": {"formation_energy_eV_per_atom": -2.533, "energy_above_hull_meV_per_atom": 82, "cohesive_energy_eV_per_atom": 3.74, "band_gap_eV": 3.57, "gap_is_direct": false, "least_direct_gap_eV": 3.61, "density_g_per_cm3": 4.86, "volume_Å3_per_atom": 13.37, "magnetic_order": "none", "formation_energy_with_spin_orbit_eV_per_atom": -2.517, "band_gap_with_spin_orbit_eV": 3.56, "least_direct_gap_with_spin_orbit_eV": 3.6, "dimensions_of_bonding": 3, "is_polar": false, "nearest_neighbours_Å": {"Li–F": 1.9, "Tl–F": 2.12}, "neighbours": {"Li": "6 F at 1.90 to 2.26 Å", "Tl": "6 F (2 at 2.12, 2 at 2.17 and 2 at 2.20 Å)", "F1": "2 Tl at 2.20 Å and 2 Li at 2.26 Å", "F2": "2 Li at 1.90 and 1.93 Å and 1 Tl at 2.12 Å", "F3": "3 Li (2 at 2.13 and 1 at 2.17 Å) and 1 Tl at 2.17 Å"}, "shortest_distances_of_other_pairs_Å": {"Li–Li": 2.88, "Li–Tl": 3.21}, "lowest_mixture_of_other_formulas": [{"formula": "LiTlF4", "space_group": "I4_1/a", "share_of_atoms": 0.75, "formation_energy_eV_per_atom": -2.429, "structure_is_from": "OQMD"}, {"formula": "LiF", "space_group": "Fm-3m", "share_of_atoms": 0.25, "formation_energy_eV_per_atom": -3.171, "structure_is_from": "the Materials Project"}], "energy_above_that_mixture_meV_per_atom": 82}, "structure": {"cell": {"a": 4.079, "b": 10, "c": 10.49}, "sites": [["Li", "8f", 0, 0.1344, 0.0499], ["Tl", "4c", 0, 0.8012, 0.25], ["F", "4c", 0, 0.218, 0.25], ["F", "8f", 0, 0.0435, 0.6129], ["F", "8f", 0, 0.3094, 0.5718]], "relaxed_in": "r²SCAN", "before_relaxation": {"source": "a calculated one from the Alexandria database", "space_group": "Cmcm", "cell": {"a": 4.141, "b": 10.253, "c": 10.674}, "sites": [["Li", "8f", 0, 0.1359, 0.0518], ["Tl", "4c", 0, 0.8044, 0.25], ["F", "4c", 0, 0.2214, 0.25], ["F", "8f", 0, 0.0436, 0.6121], ["F", "8f", 0, 0.3077, 0.574]]}}, "notes_on_the_results": {"notes": ["Through its 6 F, Li shares edges with 3 Li and 3 Tl, and corners with 3 Li (Li–F–Li 137 to 147°) and 1 Tl. Through its 6 F, Tl shares edges with 6 Li, and corners with 2 Li and 2 Tl (Tl–F–Tl 136°).", "The relaxed crystal is itself among the listed phases, one from Alexandria.", "No moments survive from a start with parallel spins.", "The band gap is indirect, from the zone-boundary point k = (0.5, 0.5, 0) to Γ. The least direct gap lies at Γ. Here k is in the reciprocal axes of the conventional cell."]}, "run_times": {"relaxation_and_ground_state": ["The learned potential PET-MAD, first guess at the structure, which DFT may not use (16 atoms): 11 s on 4 vCPUs (AMD EPYC).", "Our DFT code, r²SCAN single point, 3 runs (16 atoms): from 8 s (30 k-points) to 19 s (180 k-points) on 4 vCPUs (Intel Xeon), summing to 42 s.", "Our DFT code, r²SCAN relaxation (16 atoms, 48 k-points, 6 steps): 17 s on 4 vCPUs (Intel Xeon).", "Our DFT code, r²SCAN single point with band energies (16 atoms, 48 k-points, bands at 72 k-points): 9 s on 16 vCPUs (Intel Xeon).", "Our DFT code, r²SCAN single point with band energies (16 atoms, 48 k-points, bands at 20 k-points): 11 s on 4 vCPUs (Intel Xeon).", "Our DFT code, r²SCAN+SOC single point with band energies (16 atoms, 30 k-points, bands at 13 k-points): 9 s on 16 vCPUs (Intel Xeon).", "Together these used 10 vCPU-minutes."]}}